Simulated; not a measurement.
{"fragment": "Al(CH3)Cl", "formula": "AlCH3Cl", "covered_by": "Al*, 12 in the cell, or 13.2 a nm²", "face": "CoAl(110)", "about": "Part of a network of reactions for the thermal atomic layer deposition of CoAl on itself. The slab was cut from the crystal at rev-vdW-DF2's lattice (a = 2.839 Å), and is 6.2 Å thick, with its lowest 50% of atoms held and Al and Co outermost. It's the face that NiAl and RhAl have lowest in rev-vdW-DF2, and its surface energy is 5% above that of CoAl's own lowest, (210), at the middle of the film's range of chemical potentials. In rev-vdW-DF2's tests of this slab with Cl, CO and an adatom, a finer k-mesh than the energies' moved an energy of adsorption by up to 0.02 eV (0.8%), a wider cell (where the site was the same) by 0.006 eV (0.3%), and more held layers by 0.04 eV (1.9%), where the percentages are of those energies' mean size. The clean slab has no moment in rev-vdW-DF2, but r²SCAN+rVV10 has a magnetic state that is 41 meV an atom lower, which isn't used.", "method": "Plane-wave PAW DFT in our DFT code. rev-vdW-DF2 made the structures and vibrations, from starts that learned potentials proposed, and r²SCAN+rVV10, optB88-vdW and RPBE are single points on those structures. optB88-vdW is close kin to rev-vdW-DF2, so their agreement shows little. RPBE has no dispersion, so it binds large fragments too weakly, to the slab and to each other. A star marks what is adsorbed. Energies are electronic, with no zero-point energy unless they say so. PET-MAD ran with D3 dispersion. The slab is Al32Co32, with its lowest 32 atoms held, in a cell of 0.91 nm² by 25 Å, with a dipole correction. Its k-mesh is 2×2 shifted for structures and 3×3 shifted for energies, which are extrapolated from a Gaussian smearing of 0.2 eV. Each energy had a search for lower electronic states. rev-vdW-DF2's also tested for a magnet, and the other methods have spin only where it found one. In a bond or a structure the slab's atoms are marked (s) and the layer's (l), and z is from the slab's highest atom under the layer alone. Atoms count as bonded within 1.22 times the sum of their covalent radii plus 0.1 Å, and hollows of different stacking aren't told apart. The layer serves as the surface. Its atoms stay near their places in the lowest arrangement found in which all touch the slab, and none of the slab's moves by over about 1.8 Å. Each energy is taken against that layer alone. Whatever the equation names is added to the whole layer. Whether such a layer would form, or last at a process's temperature, isn't tested here.", "the_layer_alone_in_rev-vdW-DF2": {"copies_by_their_bonds": {"Al to 2 Al and 2 Co": 4, "Al to 1 Al and 2 Co": 4, "Al to 2 Al and 1 Co": 2, "Al to 2 Al": 2}, "contacts_of_bonding_length_between_copies": {"Al–Al": 30}}, "known_errors": ["Against 9 binding energies of H, O and small molecules on Ru, Rh and Ir, derived from measurements, the mean absolute error was 0.33 eV (29% of the mean size) in rev-vdW-DF2, 0.49 (43%) in r²SCAN+rVV10, 0.33 (29%) in optB88-vdW and 0.29 (25%) in RPBE. In rev-vdW-DF2, all of them were too strong. RPBE's error is mostly that of NH₃ and two alkanes, which it binds too weakly or not at all. In rev-vdW-DF2, 7 differences between them of over 0.2 eV (0.61 on average) were 25% off, and 100% had the right sign. So rev-vdW-DF2 missed our pass mark (0.2 eV and 25%, with differences under 50% off and 85% right in sign). Trends between faces are barely tested. No measured case had a halogen, a precursor or a large ligand, or was on Mo or a compound.", "In all 26 whole reactions that were checked against tabulated enthalpies (of metal halides, carbonyls and RuO₄), all four methods put the way from the gaseous precursor to the film too far uphill, by a mean 1.6 to 1.9 eV a molecule (47% to 57% of the mean size). Their spread doesn't show this error, and how it's shared among the steps is unknown.", "That check is of clean faces. Among spectators only two values were checked, water's binding among O on Ru and CO's barrier to burning among O on Rh (with 0.44 of a layer, against the measured 0.5), and the mean absolute error was 0.18 eV (20% of the mean size) in rev-vdW-DF2, 0.33 (37%) in r²SCAN+rVV10, 0.18 (21%) in optB88-vdW and 0.27 (30%) in RPBE. These are too few for a pass.", "A lower arrangement may exist. A fragment that is no step's reactant has seldom had such a start.", "Of 161 random states and tops on covered faces, a search twice as long from another seed found one lower by over 0.1 eV for 29 (18%), by 1.12 eV at most, and only a higher one for 25. It found one for 1 of the 2 that had none.", "In 14 random cases with no spin in the narrower cells, VASP's r²SCAN+rVV10 gave the saddles' heights over their two ends within 0.008 eV of this program's on average (1.0% of their mean size), and 0.04 eV at worst."], "search": "The learned potential PET-MAD relaxed 112 starts, and then 64 changes to the lowest. Another learned potential relaxed the lowest again, with more starts. DFT relaxed 3 of the proposed structures.", "outcome": "No minimum was found in which it and the layer both stay whole. In rev-vdW-DF2 the lowest of the starts that broke gave Al(CH3)* + Cl*.", "run_times": ["a search for a fragment's layers with the learned potential PET-MAD (84 atoms): 1,540 s on 16 vCPUs (AMD EPYC).", "anneals by molecular dynamics, and relaxations with a learned potential, and not DFT (76 atoms): 123 s on one shared H100.", "relaxations with a learned potential, and not DFT, 2 runs (76 to 82 atoms): 1 to 15 s each on one shared H100.", "rev-vdW-DF2 relaxation of a slab in our DFT code, 7 runs (76 to 82 atoms): 41 to 263 s each on 16 vCPUs (AMD EPYC, Intel Xeon).", "rev-vdW-DF2 single point on a slab in our DFT code, with a search for lower electronic states, 3 runs (76 atoms): 16 to 330 s each on 16 vCPUs (AMD EPYC).", "a search for a fragment's poses with the learned potential PET-MAD (82 atoms): 471 s on 16 vCPUs (Intel Xeon).", "r²SCAN+rVV10 single point on a slab in our DFT code, with a search for lower electronic states (76 atoms): 220 s on 16 vCPUs (Intel Xeon).", "optB88-vdW single point on a slab in our DFT code, with a search for lower electronic states (76 atoms): 23 s on 16 vCPUs (AMD EPYC).", "RPBE single point on a slab in our DFT code, with a search for lower electronic states (76 atoms): 25 s on 16 vCPUs (AMD EPYC)."]}